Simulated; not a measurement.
{"material": "amorphous Ga₁₁Te₈₉", "nominal_atomic_percent": {"Ga": 11.0, "Te": 89.0}, "how_its_cells_were_made": "A learned potential (a NEP) cooled 6 melts of about 100 atoms (starting temperature 1200 K) at 0.7 K/ps, under 0.3 GPa, and another, PET-MAD, annealed them. VASP, in r²SCAN+rVV10 without spin, then relaxed each glass's atoms and volume at 0 K. The melts were cooled under a load, which was chosen to bring six trial glasses near their measured densities. So fast a quench leaves more disorder than a real glass has, and the composition may really crystallise or unmix.", "cells": 6, "density": {"method": "The volume that VASP's r²SCAN+rVV10 gave after the learned potential's quench.", "known_error": "It was about 4% under the measured density in 32 chalcogenide glasses and films.", "g_per_cm3": 5.61}, "thermal_conductivity": {"method": "Calculated by the harmonic theory of Allen and Feldman, in r²SCAN+rVV10 without spin, by our plane-wave PAW DFT code. That relaxed each cell's atoms again at its volume, to 0.003 eV/Å, and found its force constants by perturbation theory, at 420 eV and Γ. They were interpolated to 4×4×4 wavevectors. The long-ranged forces of the Born charges are left out in every cell, and the levels there are smeared by 0.05 eV. A mode's diffusivity sums its couplings to the others by the heat flux, and we gave that sum's delta function a Gaussian's standard deviation of 0.25 to 0.27 meV, which is four spacings of the lower half of the modes. The modes have Bose–Einstein statistics, and the structure is frozen at every temperature. Anharmonicity, the long free paths of sound waves, any electrons' heat and a film's interfaces are left out.", "known_error": "It usually reads low, and it failed its check on changes. For about 35 chalcogenide glasses and films at room temperature, it gave a median of about 0.75 of the measured value, and 0.6 to 1.15 for eight in ten. Most bulk selenides read about 0.7, as did Ge₂Sb₂Te₅, the best-measured film, while one laboratory's films and two Te-rich glasses mostly read high. It followed the changes among bulk Ge–Ga–Se glasses, but among like tellurides it did worse than assuming none. Other temperatures are unchecked, and many such glasses soften or crystallise below 600 K.", "numerical_tests": "In tests on about ten chalcogenide cells, another k-point moved the value at 300 K by up to 4%, and the recommended 500 eV by about 1% at most. Leaving out the Born charges' forces lowered it by 2 to 6%. VASP's force constants, with our own sum, gave 7% more in one cell. Twice the atoms moved GeSe₂'s by −1 ± 3%.", "cautions": ["Some of these results are doubtful; see the notes after them."], "at_300_k_w_per_m_k": 0.13, "its_standard_error_over_the_cells": 0.004, "by_cell_at_300_k_w_per_m_k": {"1": 0.134, "2": 0.128, "3": 0.144, "4": 0.117, "5": 0.13, "6": 0.131}, "thermal_diffusivity_at_300_k_mm2_per_s": 0.116, "by_temperature_w_per_m_k": {"100 K": 0.124, "150 K": 0.128, "200 K": 0.129, "250 K": 0.13, "300 K": 0.13, "400 K": 0.131, "500 K": 0.131, "600 K": 0.131}, "notes_on_the_results": {"cautions": ["In cell 1, some interpolated modes away from Γ are imaginary, and are left out.", "Cell 2: Its response to a field was very uneven, or off by over 10% by the program's estimate, so it was run again without the field."]}}, "minimum_thermal_conductivity": {"method": "Cahill and Pohl's formula, for comparison, with the speeds of sound from Voigt's averages of VASP's r²SCAN+rVV10 elastic constants. For those a learned potential proposed how the ions follow a strain.", "known_error": "It reads high. For about 35 chalcogenides, the value at 300 K was a median 1.3 times the measured one, and 1.1 to 2.1 for eight in ten. Such cells' Young's moduli average about 14% under the measured ones, so the speeds are probably a little low.", "longitudinal_and_transverse_speeds_km_per_s": [2.18, 1.17], "at_300_k_w_per_m_k": 0.23, "at_high_temperature_w_per_m_k": 0.23}, "thermodynamics": {"method": "Our harmonic sums over the same r²SCAN+rVV10 modes of our DFT code, at constant volume.", "known_error": "They weren't checked against measurements. They leave out anharmonicity, expansion, the glass transition and the configurational entropy.", "heat_capacity_j_per_g_k": {"100 K": 0.172, "150 K": 0.188, "200 K": 0.196, "250 K": 0.199, "300 K": 0.201, "400 K": 0.203, "500 K": 0.204, "600 K": 0.204}, "vibrational_entropy_at_300_k_j_per_k_and_mole_of_atoms": 50.2, "zero_point_energy_mev_per_atom": 17.6}, "vibrations": {"method": "Our sums over the same harmonic r²SCAN+rVV10 modes and Allen–Feldman diffusivities of our DFT code, with the cells pooled. A participation ratio is 1 where all atoms share a mode's energy equally.", "known_error": "They weren't checked against measurements. In four cells of various glasses, VASP's wavenumbers agreed within about 5 cm⁻¹ (root mean square). So small a cell describes the lowest band poorly, and overstates a localised mode's participation ratio.", "columns": ["per cent of the modes", "their mean diffusivity in mm²/s", "per cent of the conductivity at 300 K", "their mean participation ratio at Γ"], "by_wavenumber_per_cm": {"0 to 20": [4.1, 0.405, 14.5, 0.43], "20 to 40": [13.3, 0.243, 28.5, 0.49], "40 to 60": [16.7, 0.174, 25.6, 0.47], "60 to 80": [16.7, 0.125, 18.3, 0.44], "80 to 100": [10.3, 0.07, 6.3, 0.3], "100 to 120": [6.1, 0.032, 1.7, 0.15], "120 to 140": [8.3, 0.035, 2.5, 0.18], "140 to 160": [7.6, 0.021, 1.4, 0.13], "160 to 180": [7.9, 0.013, 0.9, 0.09], "180 to 200": [3.9, 0.007, 0.2, 0.05], "200 to 220": [3.2, 0.005, 0.1, 0.04], "220 to 240": [1.8, 0.002, 0.0, 0.03], "240 to 260": [0.2, 0.0, 0.0, 0.02]}}, "run_times": ["r²SCAN+rVV10 relaxation, perturbation theory and Allen–Feldman sums in our DFT code, 6 runs (97 to 104 atoms): 4,247 to 5,990 s each on 16 vCPUs (AMD EPYC).", "r²SCAN+rVV10 relaxation, perturbation theory with a field and Allen–Feldman sums in our DFT code (98 atoms): 5,261 s on 16 vCPUs (AMD EPYC)."]}